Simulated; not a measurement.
{"molecule": "Ru(PhEt)(cod)", "what": "How (1,5-cyclooctadiene)(ethylbenzene)ruthenium ionises, takes up an electron and breaks into ions, in the gas", "formula": "C16H22Ru", "ligands": {"PhEt": "ethylbenzene", "cod": "1,5-cyclooctadiene"}, "about": "Each species is calculated as one molecule in vacuum, in its lowest form found. Molecules are chosen to fill series, and some have never been made.", "series": ["The ions of Ru(cod)L (L neutral), in the gas", "The ions of Ru(PhEt)L (L neutral), in the gas", "Ions by the loss of L from Ru(cod)L (L neutral), in the gas", "Ions by the loss of PhEt from Ru(PhEt)L (L neutral), in the gas", "Ions by the loss of cod from Ru(cod)L (L neutral), in the gas", "Ions by the loss of L from Ru(PhEt)L (L neutral), in the gas"], "method": {"program": "PySCF 2.15.1, with density fitting. Our own code converges most of its orbitals, by direct minimisation, moves the atoms, and does some of its sums in a faster order.", "structures": "Relaxed in ωB97X-D3(BJ) and def2-TZVP (def2-SVP on C and H past 12 atoms), with core potentials beyond Kr, and with diffuse s and p functions for an anion. Differences of its forces gave the harmonic vibrations. Hirshfeld's charges and spins rest on spherical, spin-restricted Hartree–Fock atoms in their ground configurations, with fractional fillings.", "search": "A neutral's shapes, conformers and spins were searched with the learned potential OrbMol-v2, and then with DFT. Each ion was relaxed in its likely spins, first in def2-SVP, from the neutral's structure, from forms that the potential proposed and, with up to 8 atoms, from stretched and bent ones. It's the lowest form that any start reached, even if its bonds changed. Other isomers weren't searched for, and may lie lower.", "energies": "Differences of single points on those structures, with all electrons and scalar relativity (X2C), in x2c-TZVPPall with diffuse s, p and d functions (on H, x2c-TZVPall with a diffuse s). Each electronic state is the lowest found in ωB97X-D3(BJ), and the other methods start from it. Open shells are unrestricted, and so is a singlet where that was found to lower it. The main method is ωB97M-V, whose VV10 term is added after convergence, and B2GP-PLYP is a double hybrid. Each species has the spin that is lowest in ωB97M-V, unless all three other functionals put another lower. PBE0, and r²SCAN more so, tend to spread a hole or an extra electron too widely, which makes such ions too stable. An anion counts only if it holds its electron, in ωB97M-V and at its own structure, since the energy of one that doesn't depends on the basis.", "shared_terms": "Every method's value includes the same spin–orbit shift, from two-component X2C with Boettger's screening, in a split-valence basis, with 30% exact and 70% non-collinear Slater exchange, whose spin part is scaled where a transition metal's spin would otherwise change. In tests that scaling itself lowered a state by up to 0.14 eV (2% of an ionisation energy), and which states had it isn't recorded. The shift can also miss much of a degenerate level's lowering, which matters most in small radicals of heavy metals. Adiabatic values and thresholds are for 0 K, with the same unscaled zero-point energies. Vertical ones have none. An affinity is positive where the anion lies below the neutral.", "neutrals_whose_search_was_refined_in_PBE0-D3(BJ)_in_dft": ["Ru(PhEt)(cod)", "Ru(cod)", "PhEt", "Ru(PhEt)", "cod"]}, "checks_against_measurements": ["On 24 measured vertical ionisation energies of transition metals' compounds (d⁰ and d¹⁰ halides and oxides, metallocenes and two carbonyls), ωB97M-V is off by a mean of 0.22 eV (2.3%), which passes the limit of 5% that was set beforehand, as do its trends. It had no case like this one, so this counts as unchecked.", "On 23 measured adiabatic ionisation energies of transition metals' compounds (small oxides, carbonyls, Cp compounds and three monofluorides), ωB97M-V is off by a mean of 0.22 eV (2.9%), which passes the limit of 5% that was set beforehand, as do its trends. It had no case like this one, so this counts as unchecked.", "On 36 measured adiabatic electron affinities of transition metals' compounds (mostly oxides and carbonyls, with only two halides), ωB97M-V is off by a mean of 0.20 eV (9.8%), which passes the limit of 12% that was set beforehand, as do its trends. It had no case like this one, so this counts as unchecked.", "On 14 measured vertical detachment energies (two thirds of them of metal halides' closed-shell anions), ωB97M-V is off by a mean of 0.13 eV (2.7%), but that is too few to judge. It gave no value for 1 more. Its mean signed error is -2.0%, and its largest is 0.22 eV. Its differences between related molecules are 17% off, and 5 of the 5 that are clearly not zero have the right sign. The other methods' mean errors are PBE0-D3(BJ) 11.1% on 14, r²SCAN-D4 15.0% on 14, B2GP-PLYP-D3(BJ) 5.4% on 14, CCSD(T) 1.2% on 14.", "On 16 measured thresholds of dissociative ionisation (of halomethanes, three hydrides and three carbonyls), ωB97M-V is off by a mean of 0.25 eV (2.1%), which passes the limit of 3% that was set beforehand, as do its trends. It had no case like this one, so this counts as unchecked.", "Vertical affinities and the other thresholds have no check of their own."], "check_of_the_search": "120 of these molecules, of up to 25 atoms, were drawn at random and calculated again from other starts, with twice the search. Of 63 main-group ones, 59 kept their ionisation energies and adiabatic affinity within 0.05 eV (about 0.5% of an ionisation energy), and in 1 a value changed by over 0.2 eV or only one search found the ion. Of 57 with a transition metal, 54 kept their ionisation energies and adiabatic affinity within 0.05 eV (about 0.5% of an ionisation energy), and in none a value changed by over 0.2 eV or only one search found the ion.", "check_in_a_second_code": "Psi4 1.11 repeated ωB97M-V's single points for 56 small molecules drawn at random, from its own first guess and with no search for the electronic state. Of 99 adiabatic ionisation energies and affinities, 88 agree within 0.02 eV (about 0.2% of an ionisation energy, or 1% of an affinity), and 9 differ by over 0.1 eV. In 8 of those Psi4's total energies are the higher, as they would be if it stopped in a higher state. The median difference is 0.3 meV. ", "doubts": ["Some of these results are doubtful; see the notes after them."], "ionisation": {"vertical_ionisation_energy": {"eV": {"ωB97M-V": 6.63, "PBE0-D3(BJ)": 6.57, "r²SCAN-D4": 6.61, "B2GP-PLYP-D3(BJ)": 6.98}, "agreement": "They agree on its sign, and span 0.41 eV (6% of ωB97M-V's).", "of_which_eV": {"spin–orbit": -0.03}}, "adiabatic_ionisation_energy": {"eV": {"ωB97M-V": 5.98, "PBE0-D3(BJ)": 6.02, "r²SCAN-D4": 6.06, "B2GP-PLYP-D3(BJ)": 6.41}, "agreement": "They agree on its sign, and span 0.43 eV (7% of ωB97M-V's).", "of_which_eV": {"zero-point": 0.03, "spin–orbit": -0.01}}, "the_ion's_relaxation_from_the_neutral's_structure_in_ωB97M-V_eV": -0.7, "the_orbital_that_is_emptied_in_ωB97M-V": {"percent_on": {"Ru 4d": 82, "C 2p": 11, "H 1s": 4}, "rms_radius_Å": 1.4, "without_that_electron_it_is_a": "doublet"}}, "attachment": {"adiabatic_electron_affinity": {"eV": {"ωB97M-V": -0.44, "PBE0-D3(BJ)": -0.33, "r²SCAN-D4": -0.18, "B2GP-PLYP-D3(BJ)": -0.46}, "agreement": "They agree on its sign, and span 0.28 eV (64% of ωB97M-V's).", "of_which_eV": {"zero-point": 0.17, "spin–orbit": 0.0}}, "anion's_vertical_detachment_energy": {"eV": {"ωB97M-V": 0.23, "PBE0-D3(BJ)": 0.31, "r²SCAN-D4": 0.37, "B2GP-PLYP-D3(BJ)": 0.17}, "agreement": "They agree on its sign, and span 0.20 eV (87% of ωB97M-V's).", "of_which_eV": {"spin–orbit": 0.0}}, "the_extra_electron's_orbital_in_the_relaxed_anion_in_ωB97M-V": {"percent_on": {"C 2p": 80, "Ru 4d": 6, "beyond the free atoms' filled and partly filled shells": 7}, "rms_radius_Å": 2.4, "without_that_electron_it_is_a": "singlet"}, "notes": ["At the neutral's structure, Ru(PhEt)(cod)⁻ isn't bound in these calculations, so no vertical affinity is given.", "In ωB97M-V the anion lies above the neutral and a free electron, so it's at best metastable.", "With its dipole of 2.6 D in ωB97M-V, the neutral may hold an electron very weakly at its own structure, farther out than these bases reach."]}, "breaking": {"a_threshold_is": "The least energy that an electron has to bring, for two parts at rest in their lowest forms. An ion can appear later than that, since no barrier or rate of breaking is calculated, and attachment happens only at the molecule's resonances, which aren't calculated either. A negative threshold means that the step gives out energy. To break a bond into neutrals or an ion pair, an electron usually has to excite the molecule first, which can take several eV more than the energy given. Only the breaks that are listed were calculated, and another, such as one within a ligand or the loss of H2 or HX, may need less.", "breaks": [{"parts": [{"species": "Ru(cod)", "name": "(1,5-cyclooctadiene)ruthenium", "spins": {"Ru(cod)": "singlet", "Ru(cod)⁺": "doublet", "Ru(cod)⁻": "doublet"}, "in_ωB97M-V_eV": {"adiabatic ionisation energy": 6.08, "adiabatic electron affinity": 0.03}}, {"species": "PhEt", "name": "ethylbenzene", "spins": {"PhEt": "singlet", "PhEt⁺": "doublet"}, "in_ωB97M-V_eV": {"adiabatic ionisation energy": 8.57}, "notes": ["No form of PhEt⁻ was found that holds its electron and lies less than 1 eV above PhEt, in ωB97X-D3(BJ) and without zero-point energy."]}], "thresholds": [{"bond dissociation energy at 0 K": "Ru(PhEt)(cod) → Ru(cod) + PhEt", "eV": {"ωB97M-V": 2.64, "PBE0-D3(BJ)": 2.51, "r²SCAN-D4": 2.54, "B2GP-PLYP-D3(BJ)": 2.97}, "agreement": "They agree on its sign, and span 0.46 eV (17% of ωB97M-V's).", "of_which_eV": {"zero-point": -0.1, "spin–orbit": 0.0}}, {"dissociative ionisation": "e⁻ + Ru(PhEt)(cod) → Ru(cod)⁺ + PhEt + 2 e⁻", "eV": {"ωB97M-V": 8.72, "PBE0-D3(BJ)": 8.56, "r²SCAN-D4": 8.63, "B2GP-PLYP-D3(BJ)": 9.31}, "agreement": "They agree on its sign, and span 0.75 eV (9% of ωB97M-V's).", "of_which_eV": {"zero-point": -0.06, "spin–orbit": -0.01}, "dissociation_energy_of_Ru(PhEt)(cod)⁺_into_these_in_ωB97M-V_eV": 2.74}, {"dissociative ionisation": "e⁻ + Ru(PhEt)(cod) → Ru(cod) + PhEt⁺ + 2 e⁻", "eV": {"ωB97M-V": 11.21, "PBE0-D3(BJ)": 11.01, "r²SCAN-D4": 10.98, "B2GP-PLYP-D3(BJ)": 11.64}, "agreement": "They agree on its sign, and span 0.66 eV (6% of ωB97M-V's).", "of_which_eV": {"zero-point": -0.16, "spin–orbit": 0.0}, "dissociation_energy_of_Ru(PhEt)(cod)⁺_into_these_in_ωB97M-V_eV": 5.23}, {"dissociative attachment": "e⁻ + Ru(PhEt)(cod) → Ru(cod)⁻ + PhEt", "eV": {"ωB97M-V": 2.62, "PBE0-D3(BJ)": 2.37, "r²SCAN-D4": 2.36, "B2GP-PLYP-D3(BJ)": 2.86}, "agreement": "They agree on its sign, and span 0.50 eV (19% of ωB97M-V's).", "of_which_eV": {"zero-point": -0.13, "spin–orbit": -0.01}, "dissociation_energy_of_Ru(PhEt)(cod)⁻_into_these_in_ωB97M-V_eV": 2.17}, {"ion pair": "e⁻ + Ru(PhEt)(cod) → Ru(cod)⁻ + PhEt⁺ + e⁻", "eV": {"ωB97M-V": 11.19, "PBE0-D3(BJ)": 10.87, "r²SCAN-D4": 10.8, "B2GP-PLYP-D3(BJ)": 11.53}, "agreement": "They agree on its sign, and span 0.73 eV (7% of ωB97M-V's).", "of_which_eV": {"zero-point": -0.19, "spin–orbit": -0.01}}]}, {"parts": [{"species": "Ru(PhEt)", "name": "(ethylbenzene)ruthenium", "spins": {"Ru(PhEt)": "triplet", "Ru(PhEt)⁺": "doublet", "Ru(PhEt)⁻": "quartet"}, "in_ωB97M-V_eV": {"adiabatic ionisation energy": 5.96, "adiabatic electron affinity": 0.27}}, {"species": "cod", "name": "1,5-cyclooctadiene", "spins": {"cod": "singlet", "cod⁺": "doublet"}, "in_ωB97M-V_eV": {"adiabatic ionisation energy": 8.54}, "notes": ["No form of cod⁻ was found that holds its electron and lies less than 1 eV above cod, in ωB97X-D3(BJ) and without zero-point energy."]}], "thresholds": [{"bond dissociation energy at 0 K": "Ru(PhEt)(cod) → Ru(PhEt) + cod", "eV": {"ωB97M-V": 3.59, "PBE0-D3(BJ)": 3.71, "r²SCAN-D4": 3.91, "B2GP-PLYP-D3(BJ)": 4.25}, "agreement": "They agree on its sign, and span 0.66 eV (18% of ωB97M-V's).", "of_which_eV": {"zero-point": -0.08, "spin–orbit": -0.01}}, {"dissociative ionisation": "e⁻ + Ru(PhEt)(cod) → Ru(PhEt)⁺ + cod + 2 e⁻", "eV": {"ωB97M-V": 9.55, "PBE0-D3(BJ)": 9.77, "r²SCAN-D4": 10.01, "B2GP-PLYP-D3(BJ)": 10.42}, "agreement": "They agree on its sign, and span 0.87 eV (9% of ωB97M-V's).", "of_which_eV": {"zero-point": -0.02, "spin–orbit": -0.02}, "dissociation_energy_of_Ru(PhEt)(cod)⁺_into_these_in_ωB97M-V_eV": 3.57}, {"dissociative ionisation": "e⁻ + Ru(PhEt)(cod) → Ru(PhEt) + cod⁺ + 2 e⁻", "eV": {"ωB97M-V": 12.13, "PBE0-D3(BJ)": 12.05, "r²SCAN-D4": 12.15, "B2GP-PLYP-D3(BJ)": 12.78}, "agreement": "They agree on its sign, and span 0.73 eV (6% of ωB97M-V's).", "of_which_eV": {"zero-point": -0.14, "spin–orbit": -0.01}, "dissociation_energy_of_Ru(PhEt)(cod)⁺_into_these_in_ωB97M-V_eV": 6.15}, {"dissociative attachment": "e⁻ + Ru(PhEt)(cod) → Ru(PhEt)⁻ + cod", "eV": {"ωB97M-V": 3.32, "PBE0-D3(BJ)": 3.26, "r²SCAN-D4": 3.24, "B2GP-PLYP-D3(BJ)": 3.76}, "agreement": "They agree on its sign, and span 0.52 eV (16% of ωB97M-V's).", "of_which_eV": {"zero-point": -0.13, "spin–orbit": 0.0}, "dissociation_energy_of_Ru(PhEt)(cod)⁻_into_these_in_ωB97M-V_eV": 2.88}, {"ion pair": "e⁻ + Ru(PhEt)(cod) → Ru(PhEt)⁻ + cod⁺ + e⁻", "eV": {"ωB97M-V": 11.86, "PBE0-D3(BJ)": 11.6, "r²SCAN-D4": 11.49, "B2GP-PLYP-D3(BJ)": 12.29}, "agreement": "They agree on its sign, and span 0.80 eV (7% of ωB97M-V's).", "of_which_eV": {"zero-point": -0.19, "spin–orbit": 0.0}}]}], "notes": ["In ωB97M-V the lowest dissociative ionisation here is e⁻ + Ru(PhEt)(cod) → Ru(cod)⁺ + PhEt + 2 e⁻, at 8.72 eV. It's the lowest in the other methods too.", "In ωB97M-V the lowest dissociative attachment here is e⁻ + Ru(PhEt)(cod) → Ru(cod)⁻ + PhEt, at 2.62 eV. It's the lowest in the other methods too."]}, "structures": [{"species": "Ru(PhEt)(cod)", "spin": "singlet", "in_ωB97X-D3(BJ)": {"parts": [{"part": "Ru", "count": 1, "Hirshfeld_charge_e": 0.33}, {"part": "PhEt", "count": 1, "distances_Å": {"Ru–C": [2.171, 2.179, 2.237, 2.25, 2.254, 2.261]}, "Hirshfeld_charge_e": 0.04}, {"part": "cod", "count": 1, "distances_Å": {"Ru–C": [2.111, 2.116, 2.117, 2.125]}, "Hirshfeld_charge_e": -0.37}], "angles_degrees": {"PhEt–Ru–cod": [179]}, "zero_point_energy_eV": 9.394, "atoms_Å": "Ru 0.000 0.000 0.000; C 0.780 0.262 3.815; C 1.896 0.523 2.806; C 1.424 0.982 1.445; C 2.091 0.521 0.264; C 1.737 0.980 -1.043; C 0.617 1.814 -1.201; C -0.136 2.174 -0.045; C 0.301 1.817 1.269; H 0.050 -0.451 3.401; H 0.240 1.184 4.083; H 1.192 -0.157 4.746; H 2.598 1.277 3.203; H 2.486 -0.396 2.665; H 2.914 -0.190 0.371; H 2.296 0.631 -1.913; H 0.288 2.126 -2.194; H -1.051 2.759 -0.162; H -0.286 2.140 2.130; C -1.223 -2.528 1.307; C -2.274 -1.421 1.461; C -2.040 -0.279 0.486; C -1.862 -0.452 -0.920; C -1.933 -1.824 -1.591; C -0.542 -2.456 -1.724; C 0.405 -1.971 -0.637; C 0.093 -1.974 0.758; H -1.591 -3.332 0.649; H -1.040 -3.009 2.281; H -3.302 -1.823 1.362; H -2.210 -1.003 2.479; H -2.498 0.667 0.804; H -2.189 0.383 -1.551; H -2.393 -1.720 -2.587; H -2.611 -2.480 -1.022; H -0.600 -3.563 -1.737; H -0.105 -2.161 -2.692; H 1.465 -2.096 -0.895; H 0.949 -2.084 1.437"}}, {"species": "Ru(PhEt)(cod)⁺", "spin": "doublet", "⟨S²⟩_in_ωB97M-V": 0.75, "starts_relaxed": {"by the learned potential": 34, "by DFT": 3}, "in_ωB97X-D3(BJ)": {"parts": [{"part": "Ru", "count": 1, "Hirshfeld_charge_e": 0.4, "Hirshfeld_spin": 0.71}, {"part": "PhEt", "count": 1, "distances_Å": {"Ru–C": [2.216, 2.229, 2.245, 2.261, 2.275, 2.306]}, "Hirshfeld_charge_e": 0.4, "Hirshfeld_spin": 0.1}, {"part": "cod", "count": 1, "distances_Å": {"Ru–C": [2.18, 2.201, 2.21, 2.221]}, "Hirshfeld_charge_e": 0.19, "Hirshfeld_spin": 0.19}], "angles_degrees": {"PhEt–Ru–cod": [164]}, "zero_point_energy_eV": 9.425, "atoms_Å": "Ru 0.000 0.000 0.000; C 1.042 0.036 3.985; C 2.050 0.136 2.845; C 1.540 0.729 1.554; C 2.163 0.365 0.316; C 1.804 0.982 -0.906; C 0.754 1.933 -0.934; C 0.051 2.214 0.256; C 0.456 1.630 1.498; H 0.167 -0.566 3.695; H 0.687 1.025 4.315; H 1.507 -0.445 4.857; H 2.906 0.761 3.157; H 2.480 -0.854 2.627; H 2.952 -0.391 0.322; H 2.301 0.683 -1.831; H 0.437 2.381 -1.878; H -0.801 2.895 0.232; H -0.095 1.879 2.405; C -1.322 -2.256 1.719; C -2.205 -1.010 1.888; C -2.094 -0.031 0.740; C -2.081 -0.379 -0.610; C -2.269 -1.792 -1.141; C -0.934 -2.508 -1.398; C 0.150 -2.136 -0.408; C -0.021 -1.985 0.973; H -1.868 -3.058 1.203; H -1.075 -2.660 2.712; H -3.263 -1.297 2.022; H -1.919 -0.478 2.808; H -2.361 1.002 0.986; H -2.275 0.431 -1.324; H -2.837 -1.738 -2.081; H -2.898 -2.363 -0.444; H -1.074 -3.604 -1.396; H -0.569 -2.253 -2.405; H 1.174 -2.310 -0.760; H 0.888 -2.043 1.579"}}, {"species": "Ru(PhEt)(cod)⁻", "spin": "doublet", "⟨S²⟩_in_ωB97M-V": 0.76, "starts_relaxed": {"by the learned potential": 30, "by DFT": 3}, "in_ωB97X-D3(BJ)": {"parts": [{"part": "Ru", "count": 1, "Hirshfeld_charge_e": 0.39, "Hirshfeld_spin": 0.06}, {"part": "PhEt", "count": 1, "distances_Å": {"Ru–C": [2.215, 2.219, 2.225, 2.248, 2.301, 2.583]}, "Hirshfeld_charge_e": -0.62, "Hirshfeld_spin": 0.86}, {"part": "cod", "count": 1, "distances_Å": {"Ru–C": [2.078, 2.081, 2.089, 2.102]}, "Hirshfeld_charge_e": -0.77, "Hirshfeld_spin": 0.08}], "angles_degrees": {"PhEt–Ru–cod": [177]}, "zero_point_energy_eV": 9.225, "atoms_Å": "Ru 0.000 0.000 0.000; C 0.459 0.214 3.732; C 1.652 0.754 2.941; C 1.330 1.117 1.509; C 2.101 0.578 0.451; C 1.838 0.907 -0.923; C 0.699 1.709 -1.231; C -0.081 2.209 -0.155; C 0.431 2.236 1.219; H 0.105 -0.723 3.279; H -0.384 0.922 3.710; H 0.725 0.027 4.788; H 2.053 1.654 3.450; H 2.460 0.002 2.949; H 2.867 -0.173 0.674; H 2.417 0.434 -1.720; H 0.402 1.872 -2.271; H -0.998 2.758 -0.394; H -0.263 2.550 2.005; C -1.114 -2.581 1.276; C -2.158 -1.487 1.580; C -1.946 -0.252 0.716; C -1.921 -0.323 -0.733; C -2.131 -1.650 -1.469; C -0.782 -2.316 -1.789; C 0.298 -1.895 -0.800; C 0.148 -2.000 0.631; H -1.549 -3.360 0.624; H -0.841 -3.104 2.210; H -3.190 -1.890 1.480; H -2.060 -1.177 2.634; H -2.372 0.665 1.153; H -2.327 0.552 -1.264; H -2.693 -1.478 -2.404; H -2.765 -2.327 -0.868; H -0.880 -3.422 -1.845; H -0.452 -1.986 -2.790; H 1.318 -2.039 -1.190; H 1.071 -2.202 1.195"}}], "notes_on_the_results": {"doubts": ["The double hybrid lies 0.63 eV outside the other functionals' range for e⁻ + Ru(PhEt)(cod) → Ru(PhEt) + cod⁺ + 2 e⁻. Either side may be wrong, as where one determinant describes a species badly."]}, "run_times": ["ωB97X-D3(BJ) relaxations of a neutral species, with its vibrations, and its single points in four functionals and with spin–orbit coupling, and its ions at that structure, its Hartree–Fock orbitals and its dipole in small fields, in PySCF (39 atoms): 4,338 s on 32 vCPUs (AMD EPYC).", "search over the ions' shapes, conformers and spins, with the learned potential OrbMol-v2, 5 runs (18 to 39 atoms): 85 to 726 s each on 4 vCPUs (AMD EPYC).", "ωB97X-D3(BJ) relaxations of a cation, with its vibrations, and its single points in four functionals and with spin–orbit coupling, in PySCF (39 atoms): 3,763 s on 32 vCPUs (AMD EPYC).", "ωB97X-D3(BJ) relaxations of an anion, with its vibrations, and its single points in four functionals and with spin–orbit coupling, in PySCF (39 atoms): 4,107 s on 32 vCPUs (AMD EPYC).", "ωB97X-D3(BJ) relaxations of a neutral species, with its vibrations, and its single points in four functionals and with spin–orbit coupling, and its ions at that structure, its Hartree–Fock orbitals and its dipole in small fields, in PySCF, 4 runs (18 to 21 atoms): 505 to 2,633 s each on 8 vCPUs (AMD EPYC, Intel Xeon).", "ωB97X-D3(BJ) relaxations of a cation, with its vibrations, and its single points in four functionals and with spin–orbit coupling, in PySCF, 4 runs (18 to 21 atoms): 676 to 2,177 s each on 8 vCPUs (AMD EPYC).", "ωB97X-D3(BJ) relaxations of an anion, with its vibrations, and its single points in four functionals and with spin–orbit coupling, in PySCF, 2 runs (19 to 21 atoms): 2,339 to 3,130 s each on 8 vCPUs (AMD EPYC).", "ωB97X-D3(BJ) relaxations of an anion, in PySCF, 2 runs (18 to 20 atoms): 108 to 167 s each on 8 vCPUs (AMD EPYC)."]}